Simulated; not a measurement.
{"formula": "ScIn(BO3)2", "space_group": "R-3", "property": "phonon spectrum", "method": {"name": "harmonic phonons by finite displacements in r²SCAN", "program": "The DFT code for the forces and phonopy 4.13 for the interpolation, with our own scripts for the force constants and sums", "known_error": "In our tests of r²SCAN on insulators without moments, the highest optical frequency at Γ, without any longitudinal shift, was typically 1.3% from the measured one (91 crystals) and the entropy at 298 K 1.2% (62), with nine in ten within about 6 and 4%, but one soft polar mode was 30% too low."}, "notes": ["The force constants are from frozen waves at 8 distinct wavevectors, on a superlattice that is at least 15 Å across.", "The LO–TO splitting is from Born charges and ε∞ found by perturbation theory with r²SCAN.", "The optical frequencies at Γ are without the shift of the longitudinal modes.", "The sums over the modes are given whether or not the crystal survives to each temperature, and leave out anharmonicity and thermal expansion.", "An instability between the calculated wavevectors could be missed, as could a weak one to a uniform strain.", "The Debye temperature is that of a Debye spectrum with the same mean frequency, and can lie far from the usual one, which rests on the sound waves.", "The dispersion's lines are in the reciprocal axes of the conventional cell, and run from Γ up to the wave that doubles the primitive cell. A point with * is interpolated, which is least sure for the lowest branches, and can make a real mode imaginary. At ζ = 0 the longitudinal modes have their shift for that direction.", "Wavevectors q are in the reciprocal axes of the conventional cell.", "The remaining notes are on the crystal's structure and ground state.", "The gap in r²SCAN is typically 20 to 30% too narrow, by our tests."], "structure": {"cell": {"a": 4.804, "c": 15.387}, "sites": [["Sc", "3a", 0, 0, 0], ["In", "3b", 0, 0, 0.5], ["B", "6c", 0, 0, 0.2503], ["O", "18f", 0.0084, 0.2907, 0.7493]], "relaxed_in": "r²SCAN", "starting_structure": "a calculated one, made by putting other elements into a structure from the Materials Project or the Crystallography Open Database and relaxing it with the learned potential PET-OMat"}, "values": {"has_imaginary_modes": false, "highest_frequency_cm-1": 1386, "optical_frequencies_at_gamma_cm-1": [175, 175, 191, 241, 241, 248, 248, 306, 314, 353, 353, 376, 376, 397, 481, 637, 637, 645, 645, 714, 746, 937, 939, 1226, 1226, 1237, 1237], "highest_longitudinal_frequency_at_gamma_cm-1": 1386, "frequencies_at_zone_boundary_cm-1": {"q = (0, 1/2, 1)": [101, 119, 132, 177, 200, 224, 233, 242, 262, 276, 317, 326, 345, 381, 396, 397, 414, 416, 614, 622, 641, 664, 727, 733, 941, 942, 1243, 1256, 1269, 1341], "q = (0, 0, 3/2)": [114, 114, 142, 142, 170, 227, 236, 236, 255, 255, 285, 317, 358, 358, 373, 373, 462, 489, 635, 635, 647, 647, 767, 778, 936, 941, 1225, 1225, 1237, 1237], "q = (1/2, 0, 1/2)": [135, 137, 157, 169, 187, 198, 241, 248, 270, 284, 288, 298, 362, 366, 376, 389, 417, 430, 614, 620, 652, 662, 728, 731, 940, 942, 1242, 1254, 1310, 1325]}, "dispersion_cm-1": {"(ζ, 0, 0)": {"ζ = 0": [0, 0, 0, 175, 187, 191, 241, 241, 248, 261, 306, 314, 353, 376, 376, 397, 468, 481, 637, 637, 645, 663, 714, 746, 937, 939, 1226, 1237, 1237, 1386], "ζ = 3/4": [95, 99, 135, 183, 202, 214, 232, 252, 257, 272, 286, 313, 353, 372, 386, 394, 426, 451, 626, 631, 648, 652, 743, 746, 939, 940, 1233, 1246, 1277, 1290], "ζ = 3/2": [101, 119, 132, 177, 200, 224, 233, 242, 262, 276, 317, 326, 345, 381, 396, 397, 414, 416, 614, 622, 641, 664, 727, 733, 941, 942, 1243, 1256, 1269, 1341]}, "(ζ, ζ, 0)": {"ζ = 0": [0, 0, 0, 175, 187, 191, 241, 241, 248, 261, 306, 314, 353, 376, 376, 397, 468, 481, 637, 637, 645, 663, 714, 746, 937, 939, 1226, 1237, 1237, 1386], "ζ = 1/3*": [119, 133, 140, 174, 203, 216, 240, 243, 276, 283, 300, 308, 349, 367, 382, 394, 412, 419, 621, 623, 642, 653, 728, 729, 941, 942, 1251, 1256, 1309, 1319], "ζ = 1/2": [101, 119, 132, 177, 200, 224, 233, 242, 262, 276, 317, 326, 345, 381, 396, 397, 414, 416, 614, 622, 641, 664, 727, 733, 941, 942, 1243, 1256, 1269, 1341]}, "(0, 0, ζ)": {"ζ = 0": [0, 0, 0, 175, 175, 241, 241, 248, 248, 248, 306, 319, 353, 353, 376, 376, 481, 482, 637, 637, 645, 645, 746, 795, 937, 940, 1226, 1226, 1237, 1237], "ζ = 3/4*": [66, 66, 107, 169, 169, 229, 229, 246, 259, 259, 294, 318, 355, 355, 375, 375, 470, 487, 637, 637, 646, 646, 753, 790, 936, 940, 1226, 1226, 1237, 1237], "ζ = 3/2": [114, 114, 142, 142, 170, 227, 236, 236, 255, 255, 285, 317, 358, 358, 373, 373, 462, 489, 635, 635, 647, 647, 767, 778, 936, 941, 1225, 1225, 1237, 1237]}}, "density_of_states": {"bin_width_cm-1": 100, "percent_of_modes": [2, 14, 20, 17, 7, 0, 13, 7, 0, 7, 0, 0, 10, 3]}, "mean_frequency_cm-1": 531, "mean_frequency_by_element_cm-1": {"Sc": 276, "In": 169, "B": 897, "O": 511}, "debye_temperature_of_the_mean_frequency_K": 1018, "widest_gap_cm-1": 281, "branch_groups": [{"branches": 12, "range_cm-1": [0, 326], "kinetic_energy_percent": {"O": 52, "In": 23, "Sc": 18}}, {"branches": 6, "range_cm-1": [345, 489], "kinetic_energy_percent": {"O": 74, "Sc": 12, "B": 11}}, {"branches": 4, "range_cm-1": [613, 664], "kinetic_energy_percent": {"O": 92}}, {"branches": 2, "range_cm-1": [714, 795], "kinetic_energy_percent": {"B": 69, "O": 31}}, {"branches": 2, "range_cm-1": [936, 943], "kinetic_energy_percent": {"O": 99}}, {"branches": 4, "range_cm-1": [1224, 1386], "kinetic_energy_percent": {"B": 74, "O": 26}}], "zero_point_energy_meV_per_atom": 98.7, "vibrational_free_energy_meV_per_atom": {"50 K": 99, "100 K": 98, "200 K": 92, "298 K": 80, "600 K": 14, "1000 K": -125}, "vibrational_entropy_J_per_K_mol_atoms": {"50 K": 0.5, "100 K": 2.8, "200 K": 8.8, "298 K": 14.3, "600 K": 27.3, "1000 K": 38.7}, "isochoric_heat_capacity_J_per_K_mol_atoms": {"50 K": 1.5, "100 K": 5.5, "200 K": 11.9, "298 K": 15.7, "600 K": 21.1, "1000 K": 23.3}, "isochoric_specific_heat_at_298_K_J_per_g_K": 0.565, "mean_on_site_force_constant_N_per_m": {"Sc": 240, "In": 255, "B": 615, "O": 331}, "rms_displacement_along_one_axis_at_298_K_Å": {"Sc": 0.065, "In": 0.063, "B": 0.068, "O": 0.076}, "rms_displacement_along_one_axis_at_0_K_Å": {"Sc": 0.04, "In": 0.033, "B": 0.051, "O": 0.054}, "rms_displacement_by_axis_at_298_K_Å": {"Sc": {"c": 0.065, "perpendicular to c": 0.065}, "In": {"c": 0.064, "perpendicular to c": 0.062}, "B": {"c": 0.075, "perpendicular to c": 0.064}, "O": {"c": 0.087, "perpendicular to c": 0.07}}}, "ground_state": {"method": "r²SCAN", "program": "dft", "energy_above_hull_meV_per_atom": 0, "magnetic_order": "none"}, "notes_on_the_results": {"notes": ["The zone's boundary is listed only where a wave doubles the cell. The softest mode there has 68% of its kinetic energy on In, 18% on Sc and 12% on O. In moves furthest."]}, "run_times": {"this_property": ["r²SCAN single point, 51 runs: from 8 s (10 atoms, 128 k-points) to 30 s (20 atoms, 64 k-points) on 4 vCPUs (AMD EPYC), summing to 19 min.", "r²SCAN single point, 60 runs (40 atoms, 32 k-points): 16 to 26 s each on 16 vCPUs (AMD EPYC), summing to 20 min.", "r²SCAN DFPT permittivity and Born charges with their ground state (10 atoms, 100 k-points, further k-points of its own for the field's response): 7 s on 16 vCPUs (AMD EPYC).", "phonopy, phonon spectrum and thermal properties from given force constants (10 atoms): 6 s on 4 vCPUs (AMD EPYC).", "phonopy, phonon density of states from given force constants (10 atoms): 4 s on 4 vCPUs (AMD EPYC).", "phonopy, phonon dispersion from given force constants (10 atoms): 2 s on 4 vCPUs (AMD EPYC).", "Together these used 6.6 vCPU-hours."]}}